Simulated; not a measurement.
{"formula": "C7H14N4OS", "space_group": "P-1", "property": "Bader charges", "method": {"name": "r²SCAN+rVV10, with Bader's analysis of the density", "program": "our DFT code", "known_error": "In our tests on over 100 crystals, our DFT code's and VASP's mean charges of an element differed by 0.01 e in the median, and by about 0.3 e at most, in perchlorates, where our DFT code's match a calculation with all the electrons."}, "notes": ["Sites are numbered by element in the order of the structure's list, and are given only where an element's atoms differ by 0.05 e or more.", "A Bader charge is not an oxidation state: in a salt it's usually smaller, and in an alloy it also counts how the atoms share the space.", "Our own script averages the atoms' charges, and gives any maximum of the density on a bond between two like atoms of a non-metal or metalloid to those atoms.", "The remaining notes are on the crystal's structure and ground state.", "In a crystal of molecules, the gap in r²SCAN+rVV10 was typically 35 to 45% narrower than by G₀W₀ in our tests."], "structure": {"cell": {"a": 5.701, "b": 8.753, "c": 10.597, "alpha": 71.57, "beta": 75.76, "gamma": 85.81}, "sites": [["C", "2i", 0.0376, 0.2324, 0.2229], ["C", "2i", 0.0898, 0.7878, 0.0829], ["C", "2i", 0.1264, 0.284, 0.3243], ["C", "2i", 0.2643, 0.8563, 0.1383], ["C", "2i", 0.2896, 0.8776, 0.3604], ["C", "2i", 0.3398, 0.3881, 0.2789], ["C", "2i", 0.4364, 0.4369, 0.379], ["H", "2i", 0.0045, 0.7841, 0.331], ["H", "2i", 0.048, 0.8858, 0.7308], ["H", "2i", 0.0624, 0.6585, 0.1334], ["H", "2i", 0.0862, 0.1533, 0.9036], ["H", "2i", 0.0946, 0.6819, 0.819], ["H", "2i", 0.1652, 0.8073, 0.974], ["H", "2i", 0.1873, 0.2246, 0.1389], ["H", "2i", 0.2645, 0.8825, 0.5547], ["H", "2i", 0.2926, 0.9853, 0.0851], ["H", "2i", 0.3355, 0.541, 0.3999], ["H", "2i", 0.3478, 0.437, 0.9955], ["H", "2i", 0.4118, 0.3399, 0.4755], ["H", "2i", 0.3738, 0.5283, 0.6619], ["H", "2i", 0.4414, 0.799, 0.1223], ["O", "2i", 0.3737, 0.4632, 0.8947], ["N", "2i", 0.0241, 0.2477, 0.4535], ["N", "2i", 0.1726, 0.8313, 0.2841], ["N", "2i", 0.1788, 0.8432, 0.4964], ["N", "2i", 0.4269, 0.4364, 0.1483], ["S", "2i", 0.4411, 0.0274, 0.7008]], "relaxed_in": "r²SCAN+rVV10", "starting_structure": "a measured one from the Crystallography Open Database"}, "values": {"mean_charges_e": {"C": 0.34, "H": 0.15, "O": -0.78, "N": -0.9, "S": -0.06}, "charges_of_unlike_sites_e": {"C1": -0.04, "C2": -0.02, "C3": 0.67, "C4": 0.38, "C5": 0.78, "C6": 0.66, "C7": -0.02, "H1": 0.47, "H2": 0.04, "H3": 0.02, "H4": 0.03, "H5": 0.07, "H6": 0.03, "H7": 0.05, "H8": 0.47, "H9": 0.03, "H10": 0.05, "H11": 0.62, "H12": 0.06, "H13": 0.05, "H14": 0.05, "N1": -0.79, "N2": -1.29, "N3": -0.85, "N4": -0.68}, "mean_basin_volumes_Å3": {"C": 8.6, "H": 5.7, "O": 16.1, "N": 12.9, "S": 31.5}}, "ground_state": {"method": "r²SCAN+rVV10", "program": "our DFT code", "energy_above_hull_meV_per_atom": 237, "magnetic_order": "none"}, "run_times": {"this_property": ["Our DFT code, r²SCAN+rVV10 single point with Bader charges (54 atoms, 96 k-points): 34 s on 16 vCPUs (AMD EPYC)."]}}